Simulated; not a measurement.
{"formula": "Cs2ThBrCl5", "space_group": "I4mm", "property": "spin–orbit splittings at the band edges", "method": {"name": "r²SCAN with spin–orbit coupling", "program": "dft", "known_error": "In our tests on 11 semiconductors with no atom heavier than tellurium, r²SCAN's split-off energies were typically 5% under the measured ones (in Carrier and Wei, arXiv:cond-mat/0403409), while its gaps are usually too narrow, and its spin splittings have had only one test against measurement (Sakano et al., arXiv:1205.3005)."}, "notes": ["The bands, and so the gap, were made self-consistent with spin–orbit coupling, with no atom moved.", "The remaining notes are on the crystal's structure and ground state.", "The gap of a halide in r²SCAN+rVV10 is typically 25 to 35% too narrow, by our tests.", "With spin–orbit coupling a gap in r²SCAN+rVV10 is usually too narrow, so it needn't be nearer the real one than the gap without."], "caution": "Some of these results are doubtful; see the notes after them.", "values": {"r²SCAN_gap_without_the_coupling_eV": 4.94, "r²SCAN_gap_with_the_coupling_eV": 4.79, "valence_top_at": "Γ", "conduction_bottom_at": "Γ", "valence_spin_splitting_meV": 0, "valence_spin_splitting_coefficient_α_eV_Å": "under 0.05", "conduction_spin_splitting_meV": 1, "conduction_spin_splitting_coefficient_α_eV_Å": "under 0.05"}, "structure": {"cell": {"a": 7.571, "c": 10.73}, "sites": [["Cs", "4b", 0, 0.5, 0], ["Th", "2a", 0, 0, 0.2489], ["Br", "2a", 0, 0, 0.5137], ["Cl", "2a", 0, 0, -0.0006], ["Cl", "8c", 0.2499, 0.2499, 0.2521]], "relaxed_in": "r²SCAN+rVV10", "starting_structure": "a calculated one from the Alexandria database"}, "ground_state": {"method": "r²SCAN+rVV10", "program": "dft", "energy_above_hull_meV_per_atom": 29, "magnetic_order": "none"}, "notes_on_the_results": {"notes": ["Without the coupling, the valence edge at Γ has three levels within 320 meV. With it, the second pair of levels there lies 135 meV lower than the first, and the third 448 meV lower. The closest fit to one threefold level has a split-off energy of 241 meV. That doesn't count as a value, since levels so far apart may be unrelated, and fit by chance.", "Without the coupling, the conduction edge isn't a threefold level that lies clear of the other bands, so it gets no split-off energy.", "Spins at the valence edge: the band's two branches lie within 1 meV of each other. Near Γ they have no splitting that is linear in k, or one with a coefficient under 0.05 eV Å.", "Spins at the conduction edge: the band's two branches lie within 1 meV of each other. Near Γ they have no splitting that is linear in k, or one with a coefficient under 0.05 eV Å.", "The remaining notes are on the crystal's structure and ground state.", "Another structure of this formula, one from our own calculations in space group Ama2, lies 26 meV per atom below the crystal."]}, "run_times": {"this_property": ["r²SCAN single point, 2 runs (9 atoms): 8 s (5×5×5 k-mesh) and 14 s (3×3×3 k-mesh) on 4 vCPUs.", "r²SCAN single point with band energies, 2 runs (9 atoms, 3×3×3 k-mesh): 6 s (bands at 3 k-points) and 11 s (bands at 42 k-points) on 4 vCPUs (AMD EPYC).", "r²SCAN+SOC single point with band energies (9 atoms, 3×3×3 k-mesh, with a search for the band edges over many further k-points): 22 s on 16 vCPUs (Intel Xeon).", "Together these used 8.5 vCPU-minutes."]}}